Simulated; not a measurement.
{"formula": "FeGa3", "space_group": "P4_2/mnm", "property": "infrared spectrum", "method": {"name": "r²SCAN, from the harmonic vibrations at Γ and the Born charges", "program": "dft", "known_error": "In our tests of r²SCAN on 200 measured infrared and Raman lines of 41 crystals, half of the frequencies were within 1.6% and nine in ten within 7%, soft ones worst, but no intensity was compared with a measurement."}, "notes": ["By symmetry, the optical modes are 3A1g + 2B1g + 3B2g + 4Eg, seen in Raman spectra alone; 3A2u + 8Eu, seen in infrared spectra alone; and 2A1u + 2A2g + 4B1u + 2B2u, seen in neither.", "The lines are at their harmonic, transverse frequencies. Stability away from Γ wasn't calculated. Only some are described one by one, mostly the strongest. Intensities are areas, averaged over directions and for a mole of the formula as it's written. A relative one has the largest as 100, and is null where symmetry forbids the line. Brackets give the direction of the field that is absorbed. Only the main shares of the kinetic energy are given.", "The remaining notes are on the crystal's structure and ground state.", "In an intermetallic compound, boride, carbide or silicide of a transition metal, the gap in r²SCAN can be too wide as well as too narrow."], "caution": "Some of these results are doubtful; see the notes after them.", "structure": {"cell": {"a": 6.185, "c": 6.495}, "sites": [["Fe", "4f", 0.157, 0.157, 0], ["Ga", "4c", 0, 0.5, 0], ["Ga", "8j", 0.3447, 0.3447, 0.2637]], "relaxed_in": "r²SCAN", "starting_structure": "a measured one from the Crystallography Open Database"}, "values": {"infrared_active_lines": 11, "strongest_line_cm-1": 309, "its_intensity_km_per_mol": 850, "total_intensity_km_per_mol": 3567, "highest_polar_longitudinal_frequency_cm-1": 380, "lines": [{"frequency_cm-1": 67, "symmetry": "B2u", "relative_intensity": null, "raman_active": false, "kinetic_energy": "Ga 100%"}, {"frequency_cm-1": 79, "symmetry": "Eu (⊥ c)", "relative_intensity": 2, "raman_active": false, "kinetic_energy": "Ga 100%"}, {"frequency_cm-1": 107, "symmetry": "A2u (∥ c)", "relative_intensity": 20, "raman_active": false, "kinetic_energy": "Ga 91%"}, {"frequency_cm-1": 170, "symmetry": "A2u (∥ c)", "relative_intensity": 12, "raman_active": false, "kinetic_energy": "Ga 85%, Fe 15%"}, {"frequency_cm-1": 174, "symmetry": "Eu (⊥ c)", "relative_intensity": 23, "raman_active": false, "kinetic_energy": "Ga 83%, Fe 17%"}, {"frequency_cm-1": 212, "symmetry": "Eu (⊥ c)", "relative_intensity": 11, "raman_active": false, "kinetic_energy": "Ga 86%"}, {"frequency_cm-1": 240, "symmetry": "Eu (⊥ c)", "relative_intensity": 65, "raman_active": false, "kinetic_energy": "Ga 72%, Fe 28%"}, {"frequency_cm-1": 294, "symmetry": "Eu (⊥ c)", "relative_intensity": 91, "raman_active": false, "kinetic_energy": "Ga 56%, Fe 44%"}, {"frequency_cm-1": 309, "symmetry": "A2u (∥ c)", "relative_intensity": 100, "raman_active": false, "kinetic_energy": "Fe 54%, Ga 46%"}, {"frequency_cm-1": 346, "symmetry": "Eu (⊥ c)", "relative_intensity": 94, "raman_active": false, "kinetic_energy": "Fe 62%, Ga 38%"}], "all_absorbing_lines_cm-1": [79, 107, 118, 166, 170, 174, 212, 240, 294, 309, 346], "their_relative_intensities": [2, 20, 0, 0, 12, 23, 11, 65, 91, 100, 94]}, "measured": ["The measured highest infrared-active phonon that isn't an LO mode is 332 cm⁻¹, at 300 K, by infrared reflectance, on a single crystal (Martin et al., arXiv:2302.12137, 2023).", "A measured frequency includes anharmonicity, which a harmonic one leaves out, and a mode that the measurement doesn't see can lie higher."], "ground_state": {"method": "r²SCAN", "program": "dft", "energy_above_hull_meV_per_atom": 0, "magnetic_order": "none"}, "notes_on_the_results": {"notes": ["The measured lines, matched by symmetry and order, are from Martin et al. (arXiv:2302.12137; at 300 K).", "The second strongest line, at 346 cm⁻¹, is 94% as strong as the strongest, so a small error could make them change places.", "The Born charges, as means over directions and each element's atoms, are −7.17 for Fe and 2.39 for Ga."]}, "run_times": {"this_property": ["r²SCAN DFPT Γ-point phonons, permittivity and Born charges with their ground state (16 atoms, 5×5×5 k-mesh, 10×10×10 k-mesh for the field's response in a reduced basis): 8.2 min on 16 vCPUs (AMD EPYC)."]}}